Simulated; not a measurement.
{"formula": "V2GaC", "space_group": "P6_3/mmc", "property": "electric field gradients and quadrupole couplings", "method": {"name": "r²SCAN", "program": "dft", "known_error": "In our tests on 74 crystals, 83 quadrupole couplings of various elements lay typically 10% from the measured ones, and within 25% four times in five, though small ones can be far off."}, "notes": ["The gradients are for atoms at rest. Vzz is the tensor's principal value of largest size. A coupling is the size of eQVzz/h, for the isotope's tabulated quadrupole moment Q (Stone, IAEA, INDC(NDS)-0833, 2021)."], "caution": "Some of these results are doubtful; see the notes after them.", "values": {"sites": {"V": {"Vzz_1e21_V_per_m2": 1.21, "asymmetry": 0.0, "isotope": "51V", "quadrupole_coupling_size_MHz": 1.52, "highest_NQR_line_MHz": 0.325}, "Ga": {"Vzz_1e21_V_per_m2": -12.8, "asymmetry": 0.0, "Vzz_axis": "along c", "isotope": "69Ga", "quadrupole_coupling_size_MHz": 53.1, "highest_NQR_line_MHz": 26.6}, "C": {"Vzz_1e21_V_per_m2": 0.12, "asymmetry": 0.0}}}, "structure": {"cell": {"a": 2.917, "c": 12.777}, "sites": [["V", "4f", "1/3", "2/3", 0.586], ["Ga", "2c", "1/3", "2/3", 0.25], ["C", "2a", 0, 0, 0]], "relaxed_in": "r²SCAN", "starting_structure": "a calculated one from the Materials Project"}, "ground_state": {"method": "r²SCAN", "program": "dft", "energy_above_hull_meV_per_atom": 0, "magnetic_order": "none"}, "notes_on_the_results": {"notes": ["By Löwdin's projections, Ga's p orbital along the axis of Vzz holds 1.02 electrons, and the two across it 0.68 each on average. These counts move charge from anions to cations, so they compare only between sites with like neighbours, and to about 0.03 electron. They can explain a change of tens of percent in a gradient, but no smaller one.", "At V and C, a coarser mesh of k-points may change the gradient by up to a quarter, or by 0.04 × 10²¹ V/m² where it is small."]}, "run_times": {"this_property": ["r²SCAN single point with electric field gradients (8 atoms, 5,488 k-points): 6 s on 16 vCPUs (AMD EPYC).", "r²SCAN single point with electric field gradients (8 atoms, 2,420 k-points): 27 s on 4 vCPUs (Intel Xeon).", "r²SCAN single point (8 atoms, 1,156 k-points): 26 s on 4 vCPUs (Intel Xeon).", "Together these used 5.1 vCPU-minutes."]}}